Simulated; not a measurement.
{"formula": "Sr2Pb2DyCu3O8", "space_group": "P4/mmm", "property": "infrared spectrum", "method": {"name": "r²SCAN, from the harmonic vibrations at Γ and the Born charges, with those charges from Berry phases, and with the electronic permittivity in PBEsol+U (U = 7 eV on Cu)", "program": "our DFT code", "known_error": "In our tests of r²SCAN on 200 measured infrared and Raman lines of 41 crystals, half of the frequencies were within 1.6% and nine in ten within 7%, soft ones worst, but no intensity was compared with a measurement; none of those tests used our PAW files with 4f in the core or was on a magnet."}, "notes": ["By symmetry, the optical modes are 6A1g + B1g + 7Eg, seen in Raman spectra alone; 7A2u + 8Eu, seen in infrared spectra alone; and B2u, seen in neither.", "Only a few kinds of bond are examined in naming a mode's motion, so it may also stretch others.", "The lines are at their harmonic, transverse frequencies, and a negative one is imaginary. Stability away from Γ wasn't calculated. Intensities are areas, averaged over directions and for a mole of the formula as it's written. A relative one has the largest as 100, and is null where symmetry forbids the line. Brackets give the direction of the field that is absorbed. Only the main shares of the kinetic energy are given.", "The values leave out spin–orbit coupling.", "The remaining notes are on the crystal's structure and ground state.", "Dy is calculated as trivalent, with its 4f electrons held in the core, so their moment and levels are left out. Its PAW file is pslibrary's, regenerated with an added f projector that was set by agreement with VASP.", "r²SCAN binds monovalent Cu in oxides too weakly against divalent Cu and the metal, by about 0.1 eV for each Cu atom in our test against measurement. So it makes Cu₂O unstable against CuO and Cu, though the real one is stable.", "The ground state's values with spin–orbit coupling are our DFT code's without it, plus the changes that VASP finds in r²SCAN, since our DFT code can't add it with our PAW files that hold 4f electrons in the core.", "r²SCAN can choose the wrong magnetic order, or give one to a crystal that really has none."], "caution": "Some of these results are doubtful; see the notes after them.", "structure": {"cell": {"a": 3.801, "c": 15.772}, "sites": [["Sr", "2g", 0, 0, 0.22], ["Pb", "2h", 0.5, 0.5, 0.3868], ["Dy", "1a", 0, 0, 0], ["Cu", "1b", 0, 0, 0.5], ["Cu", "2h", 0.5, 0.5, 0.1027], ["O", "2g", 0, 0, 0.3832], ["O", "2h", 0.5, 0.5, 0.2502], ["O", "4i", 0, 0.5, 0.0917]], "relaxed_in": "r²SCAN", "starting_structure": "a calculated one from the Materials Project"}, "values": {"infrared_active_lines": 15, "strongest_line_cm-1": null, "as_calculated_for_the_unstable_structure": {"strongest_line_cm-1": 307, "its_intensity_km_per_mol": 2427, "total_intensity_km_per_mol": 10912, "highest_polar_longitudinal_frequency_cm-1": 670, "lines": [{"frequency_cm-1": -113, "symmetry": "Eg", "relative_intensity": null, "raman_active": true, "kinetic_energy": "O 87%"}, {"frequency_cm-1": -56, "symmetry": "Eu (⊥ c)", "relative_intensity": 77, "raman_active": false, "kinetic_energy": "O 49%, Pb 27%, Cu 23%"}, {"frequency_cm-1": 35, "symmetry": "Eg", "relative_intensity": null, "raman_active": true, "kinetic_energy": "Pb 72%, Sr 15%"}, {"frequency_cm-1": 49, "symmetry": "Eu (⊥ c)", "relative_intensity": 2, "raman_active": false, "kinetic_energy": "Dy 32%, Pb 29%, Cu 25%"}, {"frequency_cm-1": 85, "symmetry": "Eg", "relative_intensity": null, "raman_active": true, "kinetic_energy": "Sr 68%"}, {"frequency_cm-1": 91, "symmetry": "A2u (∥ c)", "relative_intensity": 0, "raman_active": false, "kinetic_energy": "Cu 32%, Pb 31%, Dy 26%"}, {"frequency_cm-1": 92, "symmetry": "A1g", "relative_intensity": null, "raman_active": true, "kinetic_energy": "Pb 76%"}, {"frequency_cm-1": 93, "symmetry": "Eu (⊥ c)", "relative_intensity": 5, "raman_active": false, "kinetic_energy": "Sr 72%, Dy 20%"}, {"frequency_cm-1": 140, "symmetry": "A1g", "relative_intensity": null, "raman_active": true, "kinetic_energy": "Cu 94%"}, {"frequency_cm-1": 144, "symmetry": "Eg", "relative_intensity": null, "raman_active": true, "kinetic_energy": "Cu 59%, O 24%, Sr 16%"}, {"frequency_cm-1": 147, "symmetry": "A2u (∥ c)", "relative_intensity": 3, "raman_active": false, "kinetic_energy": "Cu 60%, O 23%"}, {"frequency_cm-1": 153, "symmetry": "A2u (∥ c)", "relative_intensity": 3, "raman_active": false, "kinetic_energy": "Sr 44%, Cu 40%"}, {"frequency_cm-1": 155, "symmetry": "Eu (⊥ c)", "relative_intensity": 40, "raman_active": false, "kinetic_energy": "Cu 40%, Dy 31%, O 21%"}, {"frequency_cm-1": 167, "symmetry": "Eu (⊥ c)", "relative_intensity": 43, "raman_active": false, "kinetic_energy": "Cu 53%, O 44%"}, {"frequency_cm-1": 176, "symmetry": "A1g", "relative_intensity": null, "raman_active": true, "kinetic_energy": "Sr 81%, Pb 17%"}, {"frequency_cm-1": 178, "symmetry": "B2u", "relative_intensity": null, "raman_active": false, "kinetic_energy": "O 100%"}, {"frequency_cm-1": 190, "symmetry": "Eg", "relative_intensity": null, "raman_active": true, "kinetic_energy": "O 94%"}, {"frequency_cm-1": 192, "symmetry": "A2u (∥ c)", "relative_intensity": 8, "raman_active": false, "kinetic_energy": "Sr 37%, Dy 33%, Cu 20%"}, {"frequency_cm-1": 192, "symmetry": "Eu (⊥ c)", "relative_intensity": 2, "raman_active": false, "kinetic_energy": "O 89%"}, {"frequency_cm-1": 307, "symmetry": "A2u (∥ c)", "relative_intensity": 100, "raman_active": false, "kinetic_energy": "O 81%"}, {"frequency_cm-1": 331, "symmetry": "B1g", "relative_intensity": null, "raman_active": true, "kinetic_energy": "O 100%"}, {"frequency_cm-1": 344, "symmetry": "Eu (⊥ c)", "relative_intensity": 56, "raman_active": false, "kinetic_energy": "O 83%, Cu 16%"}, {"frequency_cm-1": 382, "symmetry": "Eg", "relative_intensity": null, "raman_active": true, "kinetic_energy": "O 89%"}, {"frequency_cm-1": 434, "symmetry": "A1g", "relative_intensity": null, "raman_active": true, "kinetic_energy": "O 97%"}, {"frequency_cm-1": 493, "symmetry": "A2u (∥ c)", "relative_intensity": 22, "raman_active": false, "kinetic_energy": "O 92%"}, {"frequency_cm-1": 506, "symmetry": "A1g", "relative_intensity": null, "raman_active": true, "kinetic_energy": "O 98%"}, {"frequency_cm-1": 566, "symmetry": "A1g", "relative_intensity": null, "raman_active": true, "kinetic_energy": "O 96%"}, {"frequency_cm-1": 587, "symmetry": "A2u (∥ c)", "relative_intensity": 11, "raman_active": false, "kinetic_energy": "O 74%, Cu 25%", "motion": "stretches Cu–O"}, {"frequency_cm-1": 640, "symmetry": "Eg", "relative_intensity": null, "raman_active": true, "kinetic_energy": "O 86%", "motion": "stretches Cu–O"}, {"frequency_cm-1": 644, "symmetry": "Eu (⊥ c)", "relative_intensity": 78, "raman_active": false, "kinetic_energy": "O 86%", "motion": "stretches Cu–O"}]}}, "ground_state": {"method": "r²SCAN", "program": "our DFT code", "energy_above_hull_meV_per_atom": 13, "magnetic_order_without_4f_moments": "antiferromagnetic"}, "notes_on_the_results": {"notes": ["HSE06 gave no electronic permittivity. The response to a field didn't converge with the k-points of our usual mesh, and no finer one was run. So PBEsol stood in for HSE06, with a U of 7 eV on Cu. In our tests PBEsol+U's value was 8 to 34% above HSE06's in seven magnets, and 81% in one with a narrow gap, so it doesn't compare well with another crystal's in HSE06.", "No line or strength counts as a value, since the structure is unstable.", "The Born charges, as means over directions and each element's atoms, are 2.63 for Sr, 3.02 for Pb, 4.17 for Dy, 1.36 for Cu and −2.44 for O. A line's dipole needn't follow from the mean Born charges, since their principal values run from −0.23 to 2.32 for Cu and from −3.82 to −1.43 for O.", "An imaginary frequency means that in r²SCAN the crystal would distort along that vibration. Moving the atoms along the vibration at 113i cm⁻¹ would lower the space group to C2/m or P2/m, or further, depending on how its components are combined.", "The remaining notes are on the crystal's structure and ground state.", "The ground state's band edges weren't searched for again with spin–orbit coupling, so its gap with that may be too wide.", "Without a U, the gap in r²SCAN of a compound with moments on an open d shell can be several times too narrow."]}, "run_times": {"this_property": ["Our DFT code, r²SCAN finite-difference Γ-point phonons with their ground state (32 atoms, 100 k-points, spin-polarised): 59 min on 16 vCPUs (Intel Xeon).", "Our DFT code, r²SCAN single point with Berry-phase polarisation, 23 runs (32 atoms, 147 k-points, spin-polarised): 20 s to 3.1 min each on 16 vCPUs, summing to 30 min.", "Our DFT code, HSE06 single point (32 atoms, 16 k-points, spin-polarised): 7.3 min on 16 vCPUs (AMD EPYC).", "Our DFT code, HSE06 DFPT permittivity and Born charges with their ground state (32 atoms, 16 k-points, spin-polarised): 35 min on 32 vCPUs (AMD EPYC).", "Our DFT code, PBEsol+U single point, 2 runs (32 atoms, 18 k-points, spin-polarised): 65 to 78 s each on 4 vCPUs (AMD EPYC).", "Our DFT code, PBEsol+U single point (32 atoms, 100 k-points, spin-polarised): 54 s on 16 vCPUs (Intel Xeon).", "Our DFT code, PBEsol+U search for the lowest filling of the orbitals (32 atoms, 9 k-points, spin-polarised, light settings): 32 s on 4 vCPUs (AMD EPYC).", "Our DFT code, PBEsol+U single point with band energies, 2 runs (32 atoms, 100 k-points, spin-polarised): 51 s (bands at 3 k-points) and 55 s (bands at 41 k-points) on 16 vCPUs.", "Our DFT code, PBEsol+U DFPT permittivity and Born charges with their ground state (32 atoms, 100 k-points, 1,176-point k-mesh for the field's response in a reduced basis, spin-polarised): 22 min on 32 vCPUs (Intel Xeon).", "Together these used 57 vCPU-hours."]}}